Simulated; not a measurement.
{"formula": "BaMg2Sb2", "space_group": "P-3m1", "property": "lattice thermal conductivity", "of": {"temperature_K": 300}, "method": {"name": "the phonons' Boltzmann equation with three-phonon, four-phonon and isotope scattering, and wave-like tunnelling between branches, on forces from r²SCAN+rVV10", "program": "The DFT code, phono3py 4.13 and FourPhonon 1.3, with our own scripts for the force constants", "known_error": "In our test of r²SCAN near 300 K on 44 crystals that are bonded in three dimensions, it lay typically 13% above single crystals' measured values and 50% above polycrystals', and one in ten was off by a factor of 2."}, "notes": ["The conductivity is a mean over directions, for the perfect lattice as it is at 0 K, whether or not that survives to this temperature.", "The force constants were fitted to the forces in 114 randomly displaced supercells, with Born charges found by perturbation theory with r²SCAN.", "The strongest bonds set the cubic forces' share, which says little of a loosely held atom.", "The carriers' medians are weighted by the heat that each mode carries, and that of the free path needn't be the product of the other two. These medians follow whichever modes still carry the heat, so more scattering can raise them.", "Branches are counted from the lowest at each wavevector.", "The phonons' mesh has 2,601 wavevectors, and a listed mode's share of the heat is that of all its equivalent wavevectors together. The modes nearest Γ also stand for the longer waves that the mesh misses, so their shares, and those of the lowest frequencies, depend on the mesh.", "Tunnelling between branches is in the conductivity, and is left out of the shares of the heat and of the medians.", "The grains' walls are taken to scatter every phonon. The values by axis within one grain have the bulk crystal's tunnelling.", "Wavevectors q are in the reciprocal axes of the conventional cell.", "The values leave out spin–orbit coupling.", "The remaining notes are on the crystal's structure and ground state.", "Without spin–orbit coupling, a narrow gap in r²SCAN+rVV10 of a compound of Sb, Te, Hg or Tl can be too wide as well as too narrow.", "With spin–orbit coupling a gap in r²SCAN+rVV10 is usually too narrow, so it needn't be nearer the real one than the gap without."], "caution": "The crystal's structure or ground state is in some doubt; see the notes after the results.", "values": {"conductivity_W_per_m_K": 7.5, "conductivity_by_axis_W_per_m_K": {"a": 7.7, "b": 7.7, "c": 7.0}, "isotopically_pure_conductivity_W_per_m_K": 7.6, "conductivity_in_100_nm_grains_W_per_m_K": 4.7, "conductivity_by_axis_within_one_100_nm_grain_W_per_m_K": {"a": 4.8, "b": 4.8, "c": 4.5}, "frequency_below_which_heat_is_carried_in_100_nm_grains_cm-1": {"50%": 63, "90%": 98}, "percent_of_heat_by_the_lowest_three_branches_in_100_nm_grains": 66, "lattice_thermal_diffusivity_mm2_per_s": 6.1, "isochoric_heat_capacity_MJ_per_m3_K": 1.23, "heat_carriers": {"median_free_path_nm": 49, "median_speed_km_per_s": 1.8, "median_lifetime_ps": 26, "percent_of_heat_capacity_that_carries_half_the_heat": 4.4}, "frequency_below_which_heat_is_carried_cm-1": {"50%": 57, "90%": 91}, "percent_of_heat_by_frequency_cm-1": {"0 to 20": 11, "20 to 40": 16, "40 to 60": 29, "60 to 80": 26, "80 to 100": 13, "100 to 120": 3, "over 120": 2}, "percent_of_heat_by_branch": {"1": 30, "2": 23, "3": 21, "4": 8, "5": 8, "6": 3, "7 to 15": 6}, "modes_that_carry_the_most_heat": [{"branch": 3, "at": "q = (1/17, 0, 0)", "equivalent_wavevectors": 6, "frequency_cm-1": 20, "speed_km_per_s": 4.2, "lifetime_ps": 82, "percent_of_heat": 2.1}, {"branch": 2, "at": "q = (1/17, 0, 1/9)", "equivalent_wavevectors": 6, "frequency_cm-1": 16, "speed_km_per_s": 2.4, "lifetime_ps": 210, "percent_of_heat": 1.5}, {"branch": 1, "at": "q = (0, 1/17, 1/9)", "equivalent_wavevectors": 6, "frequency_cm-1": 16, "speed_km_per_s": 2.5, "lifetime_ps": 190, "percent_of_heat": 1.5}, {"branch": 1, "at": "q = (1/17, 0, 0)", "equivalent_wavevectors": 6, "frequency_cm-1": 12, "speed_km_per_s": 2.5, "lifetime_ps": 150, "percent_of_heat": 1.4}, {"branch": 1, "at": "q = (1/17, 0, 1/9)", "equivalent_wavevectors": 6, "frequency_cm-1": 14, "speed_km_per_s": 2.1, "lifetime_ps": 230, "percent_of_heat": 1.3}, {"branch": 3, "at": "q = (2/17, 1/17, 0)", "equivalent_wavevectors": 12, "frequency_cm-1": 50, "speed_km_per_s": 3.6, "lifetime_ps": 40, "percent_of_heat": 1.0}, {"branch": 3, "at": "q = (0, 0, 1/9)", "equivalent_wavevectors": 2, "frequency_cm-1": 18, "speed_km_per_s": 4.0, "lifetime_ps": 120, "percent_of_heat": 1.0}, {"branch": 3, "at": "q = (0, 1/17, 1/9)", "equivalent_wavevectors": 6, "frequency_cm-1": 26, "speed_km_per_s": 3.9, "lifetime_ps": 50, "percent_of_heat": 1.0}], "heat_capacity_weighted_anharmonic_linewidth_percent_of_frequency": 0.79, "cubic_forces_at_classical_thermal_displacements_percent_of_harmonic": 20, "four_phonon_percent_of_heat_carrying_phonons_scattering": 12, "tunnelling_percent_of_conductivity": 1}, "structure": {"cell": {"a": 4.773, "c": 8.145}, "sites": [["Ba", "1a", 0, 0, 0], ["Mg", "2d", "1/3", "2/3", 0.3764], ["Sb", "2d", "1/3", "2/3", 0.7316]], "relaxed_in": "r²SCAN+rVV10", "starting_structure": "a measured one from the Crystallography Open Database"}, "ground_state": {"method": "r²SCAN+rVV10", "program": "dft", "energy_above_hull_meV_per_atom": 0, "magnetic_order": "none"}, "notes_on_the_results": {"notes": ["The conductivity would be 17% higher without four-phonon scattering, and 1% lower in the relaxation-time approximation.", "Our own correction for the longest sound waves, which phono3py's mesh samples poorly, gives 5% of the conductivity.", "By the fitted force constants, the lowest optical mode at Γ is 73 cm⁻¹, moving the atoms mostly perpendicular to c, with 89% of its kinetic energy on Sb and 11% on Mg; and the lowest mode of the waves that double the cell, at A, is 43 cm⁻¹, moving the atoms mostly perpendicular to c, with 49% of its kinetic energy on Ba and 46% on Sb.", "A separate calculation of its harmonic spectrum, by frozen waves, found no imaginary mode at its own wavevectors.", "The remaining notes are on the crystal's structure and ground state.", "Learned potentials relaxed some other structures of this formula and put them higher, and DFT didn't calculate them, so one may still be lower."]}, "run_times": {"this_property": ["Drawing of randomly displaced supercells: 1 s on 4 vCPUs (AMD EPYC).", "r²SCAN+rVV10 single point, 56 runs: from 7 s (30 atoms, 2×2×2 k-mesh) to 20 s (30 atoms, 18 k-points) on 16 vCPUs, summing to 9.7 min.", "r²SCAN+rVV10 single point, 62 runs: from 13 s (20 atoms, 2×2×2 k-mesh) to 33 s (25 atoms, 8 k-points) on 4 vCPUs, summing to 20 min.", "r²SCAN DFPT permittivity and Born charges with their ground state (5 atoms, 144 k-points, 726-point k-mesh for the density and further k-points of its own for the field's response): 1.8 min on 4 vCPUs (AMD EPYC).", "phono3py and FourPhonon, phonon Boltzmann transport with three-phonon scattering and randomly sampled four-phonon processes, after a fit of force constants to given forces (5 atoms, 2,601 three-phonon q-points): 3.6 min on 16 vCPUs (AMD EPYC).", "Together these used 5.0 vCPU-hours."]}}